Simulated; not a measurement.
{"title": "Diffusion of Cu through Mo₃Si, by Mo vacancies", "series": ["Cu in silicides, on a metal's site", "Guests in Mo₃Si, on the Mo site"], "method": "Plane-wave PAW DFT in our DFT code, in a neutral periodic cell of the ideal crystal, of fixed size, at 0 K, with no zero-point energy or spin–orbit coupling. The learned potential PET-MAD-S 1.6 proposed starting structures, and gives none of the values. r²SCAN relaxed them with quicker settings: a 2×2×2 k-mesh, a smearing of 0.2 eV, coarser grids, larger cores for a host's late metals, and plane waves that fade out around 390 eV. r²SCAN's energies are single points at those structures, on a 5×5×5 mesh (interpolated from a coarser one) with that cutoff at 450 eV and a search for lower electronic and magnetic states, and are extrapolated from a smearing of 0.1 eV to none. PBEsol, RPBE and optB86b-vdW gave single points on the coarse mesh, with spin only where r²SCAN has moments and with those structures stretched to each one's own lattice, and take r²SCAN's correction for the mesh.", "search": "The potential found 7 forms and tried 62 paths between them. r²SCAN then made 8 relaxations, screened the saddles that could matter by single points, and made 3 climbing-image elastic bands, from bent starts. No saddle's vibrations were calculated. The search allows one vacancy, within 4.6 Å of the guest, and at most one host atom on a wrong site, so it leaves out clusters of vacancies. This is diffusion through the perfect lattice, while in a real film grain boundaries are often much faster.", "definitions": "The migration barrier is the highest saddle of the lowest path found on which the guest can travel without end, over the defect's lowest form. The pair has to travel as a whole, so the vacancy must also get round the guest, or leave it and come back. A binding energy is positive where the two attract. The activation energies are the highest saddle over the lone guest on its site, with and without the cost of making the vacancy, and hold at low temperature while few guests are paired. But where a vacancy costs less than the binding energy, most guests on these sites are paired in equilibrium, so the one with equilibrium vacancies counts from the pair, and equals the migration barrier. Clusters aren't allowed for. A guest that prefers another sort of site has to pay that difference too. A removed host atom goes to a reservoir at either of two limits. Each is where the host meets that pure element (body-centred cubic Mo; diamond-cubic Si) or, if that comes first, where the other element's vacancies cost nothing. Each method has its own limits, which are named as in r²SCAN. These are outer bounds, which ignore antisites, the host's other compounds and any that the guest would form. A relaxation volume is by how much the defect would swell a free crystal, and directions are on the conventional cell's three axes.", "known_errors": "Against measurements, the main method's activation energies with equilibrium vacancies, taken at a pure element's chemical potential or midway between the two and not at these records' narrower limits, were 51% off on average (2.25 eV, and at worst 101% too high, for Mo in MoSi₂) for 10 cases in TiC, ZrC, NbC, NiAl, MoSi₂, TiSi₂, CoSi₂ and TiN, and 9 were too high. That misses our mark for the values. The other functionals erred alike. The cell's size and the search's limits explain a part. The rest, which wasn't tested, is probably that real samples are off stoichiometry, and diffuse by clusters of defects or along boundaries. So diffusion in a real film may be many decades faster. The barrier wasn't checked apart from the other terms. In tests, a final mesh 1.6 times as dense moved 9 barriers by 0.01 eV on average (0.4% of their size, and 0.03 eV at most), and 21 vacancies' formation energies by 0.03 eV on average (1.4% of their size, and 0.13 eV at most). Cells of twice the size moved 14 barriers by 0.09 eV on average (3.0% of their size, and 0.39 eV at most), and 12 vacancies' formation energies by 0.07 eV on average (2.3% of their size, and 0.29 eV at most). VASP in our DFT code's place moved 7 barriers by 0.01 eV on average (0.3% of their size, and 0.02 eV at most), and 4 vacancies' formation energies by 0.01 eV on average (0.3% of their size, and 0.02 eV at most). The search can miss a lower path or form. Of 53 routes that a test searched again, twice as hard and with other potentials, 4 ended with a saddle or a resting form over 0.1 eV lower, and 2 with one that much higher, by up to 23% of the barrier. Binding energies are less sure in proportion. The denser mesh moved 7 of them by 0.03 eV on average (9% of their size, and 0.06 eV at most), and the larger cells moved 10 by 0.04 eV (10%, and 0.14 eV at most).", "doubts": ["Some of these results are doubtful; see the notes after them."], "host": {"name": "Mo₃Si", "structure": "Cr₃Si type (A15)", "space_group": "Pm-3n (223)", "r²SCAN lattice constants, Å": [4.884, 4.884, 4.884], "r²SCAN bulk modulus, GPa": 264, "supercell": "128 sites, at least 13.81 Å from their images", "formation energy, eV per atom": {"r²SCAN": -0.33, "PBEsol": -0.37, "RPBE": -0.31, "optB86b-vdW": -0.31, "r²SCAN in VASP": -0.33}, "r²SCAN mean Bader charges, e": {"Mo": 0.21, "Si": -0.62}, "r²SCAN chemical potentials, in eV from the pure elements'": {"Mo-rich": {"Mo": 0.0, "Si": -1.32}, "Si-rich": {"Mo": -0.44, "Si": 0.0}}}, "values": {"migration barrier, eV": {"r²SCAN": 2.28, "PBEsol": 2.29, "RPBE": 2.17, "optB86b-vdW": 2.18}, "vacancy's formation energy, eV": {"against pure Mo": {"r²SCAN": 2.22, "PBEsol": 2.33, "RPBE": 2.03, "optB86b-vdW": 2.16}, "Mo-rich": {"r²SCAN": 2.22, "PBEsol": 2.33, "RPBE": 2.03, "optB86b-vdW": 2.16}, "Si-rich": {"r²SCAN": 1.78, "PBEsol": 1.83, "RPBE": 1.62, "optB86b-vdW": 1.75}}, "activation energy with equilibrium vacancies, eV": {"Mo-rich": {"r²SCAN": 3.96, "PBEsol": 4.03, "RPBE": 3.61, "optB86b-vdW": 3.75}, "Si-rich": {"r²SCAN": 3.52, "PBEsol": 3.53, "RPBE": 3.21, "optB86b-vdW": 3.34}}, "binding energy of the lowest pair, eV": {"r²SCAN": 0.54, "PBEsol": 0.59, "RPBE": 0.59, "optB86b-vdW": 0.6}, "activation energy at a fixed concentration of vacancies, eV": {"r²SCAN": 1.74, "PBEsol": 1.7, "RPBE": 1.59, "optB86b-vdW": 1.58}, "r²SCAN binding energy of a pair 4.57 Å apart, partly with the quicker settings, eV": 0.11, "the path's highest hop that moves the guest": {"in which": "the guest moves 2.98 Å", "its top over the lowest pair, eV": {"r²SCAN": 0.9, "PBEsol": 0.97, "RPBE": 0.91, "optB86b-vdW": 0.91}}, "directions": "That barrier is for travel in all three dimensions.", "agreement": "r²SCAN, PBEsol, RPBE and optB86b-vdW put the migration barrier from 2.17 to 2.29 eV, a spread of 5% of r²SCAN's value."}, "rates": {"about": "Each is log₁₀ of a rate in s⁻¹, as ν exp(−E/kT) with that functional's energy. ν is 3.3 THz, the frequency in a sine-shaped well of the limiting hop's r²SCAN height, length and mass. That leaves out the entropy and the number of equivalent hops, which can add two or more decades, and an error of 0.1 eV is 0.75 decades at 400 °C.", "one pair's passages over the highest saddle": {"100 °C": {"r²SCAN": -18.3, "PBEsol": -18.4, "RPBE": -16.9, "optB86b-vdW": -16.9}, "400 °C": {"r²SCAN": -4.6, "PBEsol": -4.6, "RPBE": -3.8, "optB86b-vdW": -3.8}, "800 °C": {"r²SCAN": 1.8, "PBEsol": 1.8, "RPBE": 2.3, "optB86b-vdW": 2.3}}}, "the lowest form, in r²SCAN": {"form": "The guest is on a site of Mo, 0.43 Å from its centre. Empty site: Mo (2.0 Å from the guest).", "guest's nearest atoms' distances, Å": {"Si": [2.52, 2.52, 2.91, 2.91], "Mo": [2.76, 2.87, 2.87, 2.87, 2.87, 3.16, 3.16, 3.16, 3.16]}, "guest's Bader charge, e": -0.02, "guest's Bader volume, Å³": 13.7, "guest's moment, μB": 0.0, "relaxation volume, Å³": -7.5, "atoms around the guest (x y z from it, Å)": "Si -0.83 0.00 -2.38; Si -0.83 0.00 2.38; Mo 2.76 0.00 0.00; Mo -0.79 2.47 -1.21; Mo -0.79 -2.47 -1.21; Mo -0.79 2.47 1.21; Mo -0.79 -2.47 1.21; Si 1.62 2.41 0.00; Si 1.63 -2.41 0.00; Mo 1.64 1.22 -2.41; Mo 1.64 -1.22 -2.41; Mo 1.64 1.22 2.41; Mo 1.64 -1.22 2.41"}, "the highest saddle, in r²SCAN": {"on a hop in which": "an atom of Mo moves 3.02 Å", "that atom's nearest atoms' distances, Å": {"Si": [2.42, 2.42], "Mo": [2.55, 2.55, 2.84, 2.87, 3.12], "Cu": [2.65]}, "guest's nearest atoms' distances, Å": {"Si": [2.41, 2.41], "Mo": [2.48, 2.48, 2.62, 2.62, 2.65, 2.91, 2.91, 3.03, 3.05]}, "guest's Bader charge, e": -0.38, "guest's Bader volume, Å³": 11.8, "guest's moment, μB": 0.0, "relaxation volume, Å³": -5.8, "atoms around the guest (x y z from it, Å)": "Si -1.22 0.38 -2.04; Si 1.23 -2.04 0.39; Mo -2.40 0.42 0.47; Mo 2.40 0.46 0.43; Mo 1.26 -0.87 -2.12; Mo -1.25 -2.13 -0.86; Mo 0.03 1.86 1.89; Mo 1.26 1.59 -2.09; Mo -1.25 -2.09 1.59; Mo -1.16 2.74 -0.57; Mo 1.17 -0.59 2.75; Si 1.39 2.94 0.21; Si -1.38 0.21 2.95"}, "path": {"about": "Energies here are r²SCAN's with the quicker settings, over form A, which is the lowest with the final ones. These hops can be repeated without end, and each round advances the guest by 2.44 Å along [0 0 1] on average.", "forms": {"A": {"energy, eV": 0.0, "form": "The guest is on a site of Mo, 0.43 Å from its centre. Empty site: Mo (2.0 Å from the guest)."}, "B": {"energy, eV": 0.31, "form": "The guest is on a site of Mo, 0.06 Å from its centre. Empty site: Mo (3.0 Å from the guest)."}}, "hops": [{"from": "B", "to": "B", "in which": "an atom of Mo moves 3.02 Å", "top, eV": 2.22}, {"from": "B", "to": "B", "in which": "an atom of Mo moves 2.06 Å", "top, eV": 1.44}, {"from": "B", "to": "B", "in which": "an atom of Mo moves 3.02 Å", "top, eV": 2.22}, {"from": "B", "to": "B", "in which": "the guest moves 2.98 Å", "top, eV": 0.86}]}, "notes_on_the_results": {"doubts": ["A host atom's hop limits the path, and atoms can take wrong sites well under its top. Cycles with two host atoms on wrong sites weren't tried, so the barrier is an upper bound."]}, "run_times": ["r²SCAN relaxation of the perfect supercell, in our DFT code (128 atoms): 153 s on 16 vCPUs (Intel Xeon).", "r²SCAN single points at the full cutoff, on the fine mesh with a search for lower electronic states, and on the coarse mesh, in our DFT code, 6 runs (127 to 128 atoms): 44 to 54 s each on one H100.", "single points in PBEsol, RPBE, optB86b-vdW, in our DFT code, 4 runs (127 to 128 atoms): 12 to 32 s each on one H100.", "relaxations of a reference crystal or molecule in each functional, in our DFT code, 8 runs (1 to 8 atoms): 5 to 21 s each on 8 vCPUs (AMD EPYC).", "a search for forms and paths with the learned potential PET-MAD-S 1.6, which only proposes structures (127 atoms): 640 s on 8 vCPUs (Intel Xeon).", "a stretch of the search for the lowest path, which is many r²SCAN relaxations and elastic bands, in our DFT code (127 atoms): 98 s on one H100.", "a search for single sites' forms with the learned potential PET-MAD-S 1.6, which only proposes structures, 2 runs (127 to 128 atoms): 100 to 691 s each on 4 vCPUs (AMD EPYC, Intel Xeon).", "r²SCAN relaxations of one site, in our DFT code, 2 runs (127 to 128 atoms): 131 to 272 s each on 8 vCPUs (AMD EPYC)."]}